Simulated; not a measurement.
{"formula": "PdAuGa4", "space_group": "P4/mmm", "property": "optical response and colour of a metal", "method": {"name": "r²SCAN", "program": "dft", "known_error": "In our tests on 21 metals, its reflectance near 633 nm missed the measured one by 4 percentage points in the median, but by 19 to 28 in copper, TiN and AuAl₂, and in an earlier test by 38 in VN."}, "notes": ["The spectrum is that of independent particles, without local fields or spin–orbit coupling. The free electrons' damping isn't calculated, but taken as 0.1 eV. The transitions between bands are smeared by 0.1 eV, and their lifetimes, which would smooth peaks and dips, are left out.", "A reflectance is a flat surface's at normal incidence, and the colour is that of its mirror reflection in daylight. They and ε are means over polarisations. The film is free-standing and has that mean ε, and the sunlight is AM1.5G. The sphere is far smaller than the wavelength, and a value for a range is a mean over photon energy. The dip is the lowest clear local minimum from 390 to 750 nm, and its place is only rough.", "The lowest plasmon is taken as the first energy at which ε₁ rises through zero with an ε₂ under 2, or under 5 if that zero is sharp. The strongest peak of energy loss can lie far higher. Over 8 eV ε₁ often grazes zero, so the plasmon can be many eV wide, and another zero could have counted. Its energy hasn't been tested against measurement."], "values": {"unscreened_plasma_energy_of_free_electrons_eV": 7.89, "least_unscreened_plasma_energy_over_polarisations_eV": 7.77, "polarisation_of_plasmon_and_onset": "none, as they are those of the mean ε", "lowest_plasmon_eV": 14.54, "interband_onset_eV": null, "reflectance_percent": {"450 nm": 65, "550 nm": 56, "633 nm": 66, "650 nm": 69}, "permittivity_at_633_nm": {"ε1": -10, "ε2": 13}, "dip_in_reflectance": {"wavelength_nm": 520, "reflectance_percent": 53}, "interband_ε2": {"0.5 eV": 47, "0.75 eV": 36, "1 eV": 27, "1.25 eV": 18, "1.5 eV": 14, "2 eV": 12, "3 eV": 15, "5 eV": 3.9}, "plasmonic_quality_−ε1/ε2_at_633_nm": 0.81, "colour_CIELAB": {"L*": 81, "a*": 10, "b*": -5, "C*": 11}, "sunlight_absorbed_by_an_opaque_piece_percent": 25, "daylight_through_a_10_nm_film_percent": 29, "width_of_hyperbolic_range_eV": 0.0, "absorption_of_a_small_sphere_in_water_um2_per_um3": {"400 to 700 nm": 14, "700 to 1350 nm": 2.8}, "mean_interband_ε2_from_800_to_2500_nm": 27}, "structure": {"cell": {"a": 4.228, "c": 6.055}, "sites": [["Pd", "1a", 0, 0, 0], ["Au", "1d", 0.5, 0.5, 0.5], ["Ga", "4i", 0, 0.5, 0.2383]], "relaxed_in": "r²SCAN", "starting_structure": "a calculated one from the Alexandria database"}, "ground_state": {"method": "r²SCAN", "program": "dft", "energy_above_hull_meV_per_atom": 3, "magnetic_order": "none"}, "notes_on_the_results": {"notes": ["The free electrons' plasma energy is 7.89 eV (7.9 across c and 7.8 along c). With the transitions between bands, the lowest plasmon lies at 14.54 eV, where the mean ε₁ rises through zero and ε₂, with the free electrons' part, is 0.76.", "Up to 8 eV, the mean ε₂ of the transitions between bands has local peaks of 22 at 2.7 eV and 4.8 at 6.4 eV. It is already over 1 at 0.3 eV, the lowest energy that is looked at, so no onset is given. A clear window, in which it stays under 1 just above the plasmon, is looked for only where the plasmon lies under 5 eV.", "Between 0.5 and 5 eV, a small sphere of it in water absorbs with its most prominent peak at 4.74 eV, where its cross-section for each volume is 128 μm² per μm³ and ε is −2.8 + 3.7i. The sphere's plasmon needs ε₁ near −3.5 and a small ε₂."]}, "run_times": {"this_property": ["r²SCAN single point with independent-particle optics (6 atoms, 500 k-points, 84 bands, k·p interpolation between the k-points): 60 s on 4 vCPUs (AMD EPYC)."]}}